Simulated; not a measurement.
{"formula": "Ba2MnCl6", "space_group": "P2_1/c", "property": "Bader charges", "method": {"name": "r²SCAN+U+rVV10 (U = 1.7 eV on Mn), with Bader's analysis of the density", "program": "our DFT code", "known_error": "In our tests on over 100 crystals, our DFT code's and VASP's mean charges of an element differed by 0.01 e in the median, and by about 0.3 e at most, in perchlorates, where our DFT code's match a calculation with all the electrons."}, "notes": ["A Bader charge is not an oxidation state: in a salt it's usually smaller, and in an alloy it also counts how the atoms share the space.", "Our own script averages the atoms' charges, and gives any maximum of the density on a bond between two like atoms of a non-metal or metalloid to those atoms.", "The remaining notes are on the crystal's structure and ground state.", "In our tests on five chlorides and bromides, the gap in r²SCAN with a U was up to 1.5 eV too narrow.", "r²SCAN+U+rVV10 can choose the wrong magnetic order, or give one to a crystal that really has none."], "values": {"mean_charges_e": {"Ba": 1.62, "Mn": 1.44, "Cl": -0.78}, "mean_basin_volumes_Å3": {"Ba": 25.8, "Mn": 11.1, "Cl": 30.9}}, "structure": {"cell": {"a": 6.53, "b": 7.963, "c": 11.389, "beta": 122.87}, "sites": [["Ba", "4e", 0.2865, 0.1037, 0.7406], ["Mn", "2a", 0, 0, 0], ["Cl", "4e", 0.1653, 0.0219, 0.2548], ["Cl", "4e", 0.207, 0.7087, 0.0494], ["Cl", "4e", 0.3698, 0.1629, 0.0448]], "relaxed_in": "r²SCAN+U+rVV10 (U = 1.7 eV on Mn)", "starting_structure": "a calculated one from the Alexandria database"}, "ground_state": {"method": "r²SCAN+U+rVV10", "program": "our DFT code", "energy_above_hull_meV_per_atom": 4, "magnetic_order": "antiferromagnetic"}, "run_times": {"this_property": ["Our DFT code, r²SCAN+U+rVV10 single point with Bader charges (18 atoms, 80 k-points, spin-polarised): 84 s on 16 vCPUs (Intel Xeon)."]}}